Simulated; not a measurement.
{"formula": "ZnCr2O7", "space_group": "P2_1", "property": "orbital make-up of the electronic states", "method": {"name": "r²SCAN, with Löwdin's projections of the states", "program": "our DFT code", "known_error": "In our tests on 61 crystals, our DFT code and VASP agreed within 0.05 eV on a centre and 1 point on a share nine times in ten, but another choice of orbitals often changes a share by 10 to 60% of itself, and typically moves a centre by 0.1 eV, or by 0.3 for an early metal's d and 0.7 for a metal's p."}, "notes": ["Our DFT code projects the states on free atoms' orbitals, made orthogonal by Löwdin's method, and our own script averages over energy, so counts and shares are approximate.", "A shell's centre is the mean energy of the middle 80% of its filled states, over all its element's atoms, and its marks are the means around their 10% and 90% points. Its count includes its share of the bonds, so a formally empty shell has one too.", "What a shell has below the lowest energy that is counted, as in the 2s bands of N, O and F, is left out, so its count can be short.", "In our tests against measurement (in arXiv:1505.05245 and arXiv:2007.11150), r²SCAN put the d states of Zn and Cd 1.6 to 3.2 eV too high.", "Energies are from the valence-band top, and states are counted down to −12 eV, or −17 for Zn 3d. A shell may have gaps between its marks, so its centre is a mean and needn't be a level. Weight in a distant band can pull a mark far out, and the centre too.", "The shares of the highest filled and the lowest empty state are means over any states that are degenerate with them. Those within 0.3 eV can differ, since a flatter band nearby can outweigh that state.", "The rest of the states lies in shells that aren't named, such as most elements' outer s, or in no orbital, as between the atoms. Most metals' empty p shells aren't projected on, so their neighbours' counts and shares take in part of that weight.", "The remaining notes are on the crystal's structure and ground state.", "In a chromate or an alkali metal's vanadate, the gap in r²SCAN can be too wide, as four were by 15 to 23% in our tests."], "caution": "The crystal's structure or ground state is in some doubt; see the notes after the results.", "values": {"filled_shells": {"Zn 3d": {"electrons_per_atom": 9.9, "centre_eV": -4.15, "lower_mark_eV": -5.2, "upper_mark_eV": -1.8}, "Cr 3d": {"electrons_per_atom": 3.9, "centre_eV": -3.54, "lower_mark_eV": -5.0, "upper_mark_eV": -2.2}, "O 2p": {"electrons_per_atom": 4.7, "centre_eV": -2.14, "lower_mark_eV": -4.7, "upper_mark_eV": -0.3}}, "shares_within_0.3_eV_of_the_valence_band_top_percent": {"O 2p": 93, "Zn 3d": 5, "Cr 3d": 1, "the rest": 1}, "shares_within_0.3_eV_of_the_conduction_band_bottom_percent": {"Cr 3d": 55, "O 2p": 38, "the rest": 6}, "shares_of_the_highest_filled_state_percent": {"O 2p": 92, "Zn 3d": 7, "Cr 3d": 1, "the rest": 1}, "shares_of_the_lowest_empty_state_percent": {"Cr 3d": 56, "O 2p": 36, "the rest": 7}}, "structure": {"cell": {"a": 6.043, "b": 7.591, "c": 7.346, "beta": 105.21}, "sites": [["Zn", "2a", 0.0125, 0, 0.1474], ["Cr", "2a", 0.0626, 0.4413, 0.3099], ["Cr", "2a", 0.4406, 0.4923, 0.7054], ["O", "2a", 0.031, 0.5571, 0.1162], ["O", "2a", 0.2549, 0.3974, 0.8019], ["O", "2a", 0.1211, 0.9985, 0.585], ["O", "2a", 0.0354, 0.2328, 0.2599], ["O", "2a", 0.3354, 0.4805, 0.46], ["O", "2a", 0.4687, 0.6909, 0.7633], ["O", "2a", 0.3096, 0.893, 0.2301]], "relaxed_in": "r²SCAN", "starting_structure": "a calculated one from the Materials Project"}, "ground_state": {"method": "r²SCAN", "program": "our DFT code", "energy_above_hull_meV_per_atom": 52, "magnetic_order": "none"}, "notes_on_the_results": {"notes": ["The remaining notes are on the crystal's structure and ground state.", "The crystal's relaxation moved far from the starting structure."]}, "run_times": {"this_property": ["Our DFT code, r²SCAN single point with density of states (20 atoms, 80 k-points, 640-point k-mesh for the density of states): 92 s on 16 vCPUs (AMD EPYC)."]}}